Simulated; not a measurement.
{"formula": "Na2ScF5", "space_group": "Cmcm", "property": "Bader charges", "method": {"name": "r²SCAN, with Bader's analysis of the density", "program": "our DFT code", "known_error": "In our tests on over 100 crystals, our DFT code's and VASP's mean charges of an element differed by 0.01 e in the median, and by about 0.3 e at most, in perchlorates, where our DFT code's match a calculation with all the electrons."}, "notes": ["A Bader charge is not an oxidation state: in a salt it's usually smaller, and in an alloy it also counts how the atoms share the space.", "Our own script averages the atoms' charges, and gives any maximum of the density on a bond between two like atoms of a non-metal or metalloid to those atoms.", "The remaining notes are on the crystal's structure and ground state.", "The gap of a halide in r²SCAN is typically 25 to 35% too narrow, by our tests."], "values": {"mean_charges_e": {"Na": 0.91, "Sc": 2.25, "F": -0.81}, "mean_basin_volumes_Å3": {"Na": 8.7, "Sc": 8.2, "F": 17.7}}, "structure": {"cell": {"a": 4.063, "b": 11.255, "c": 10.888}, "sites": [["Na", "8f", 0, 0.14, 0.0602], ["Sc", "4c", 0, 0.8297, 0.25], ["F", "4c", 0, 0.2989, 0.25], ["F", "8f", 0, 0.0457, 0.6234], ["F", "8f", 0, 0.2853, 0.6051]], "relaxed_in": "r²SCAN", "starting_structure": "a calculated one from the Alexandria database"}, "ground_state": {"method": "r²SCAN", "program": "our DFT code", "energy_above_hull_meV_per_atom": 29, "magnetic_order": "none"}, "notes_on_the_results": {"notes": ["The basins leave out 8% of the cell, where the density is under 0.001 electrons per bohr³."]}, "run_times": {"this_property": ["Our DFT code, r²SCAN single point with Bader charges (16 atoms, 180 k-points): 24 s on 4 vCPUs (Intel Xeon)."]}}